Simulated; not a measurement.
{"formula": "Ti4AlSb", "space_group": "C2/m", "property": "magnetic moments under pressure", "method": {"name": "r²SCAN, from cells of slightly less and more volume with the shape and atoms relaxed, at 0 K", "program": "dft", "known_error": "In our tests of r²SCAN on three strongly magnetic metals, the net moment's fall with pressure was within 12% of the measured one in two of them, but three times too small in YFe₂, and in 29 crystals whose d ln m/d ln V was 1 or more, another meta-GGA found no magnetic order in half, and typically differed by a factor of two in the rest."}, "notes": ["The values leave out spin–orbit coupling."], "caution": "The crystal's structure or ground state is in some doubt; see the notes after the results.", "values": {"log_moment_slope_with_log_volume": 3.02, "hydrostatic_bulk_modulus_GPa": 123}, "structure": {"cell": {"a": 9.512, "b": 3.709, "c": 6.228, "beta": 108.77}, "sites": [["Ti", "4i", 0.3315, 0, 0.6752], ["Ti", "4i", 0.3334, 0, 0.1561], ["Al", "2a", 0, 0, 0], ["Sb", "2c", 0, 0, 0.5]], "relaxed_in": "r²SCAN", "starting_structure": "a calculated one from the Alexandria database"}, "ground_state": {"method": "r²SCAN", "program": "dft", "energy_above_hull_meV_per_atom": 95, "magnetic_order": "ferromagnetic", "kind_of_order_is_decided_in_this_method": false}, "notes_on_the_results": {"notes": ["With 2% less and more volume (steps of 0.02 in ln V), and the shape and atoms relaxed, in the same magnetic order, the pressure changes by +2.55 and −2.36 GPa, which is a bulk modulus of 123 GPa. Each 1% of volume changes a by 0.31%, b by 0.33% and c by 0.36%, and the angles too.", "The integral of the spin density's size, which is 0.13 μB per atom, changes by −6.33% when squeezed and by +5.74% when stretched, so d ln m/d ln V is 3.02. The net moment changes by −0.040 and +0.036 μB per formula unit.", "The remaining notes are on the crystal's structure and ground state.", "The magnetic order is undecided, since the lowest states are too close to rank with confidence. DFT often gives a metal weak moments that the real one lacks, so this one's may not be real."]}, "run_times": {"this_property": ["r²SCAN relaxation in a fixed cell, 9 runs (6 atoms, 972 k-points, spin-polarised): from 28 s (2 steps) to 68 s (4 steps) on 16 vCPUs (Intel Xeon), summing to 6.9 min."]}}